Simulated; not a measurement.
{"material": "amorphous Si₀.₆Y₀.₄O₁.₅₄N₀.₁₇ on 4H-SiC", "family": "amorphous insulators on GaN and silicon carbide", "design": {"channel": "4H-SiC", "host": "Si", "guest": "Y", "share": 0.4, "nitrogen": 0.1}, "what": "one cell of amorphous Si₀.₆Y₀.₄O₁.₅₄N₀.₁₇", "formula": "Y16N6O63Si24", "method": "Quenched from the melt with the learned potential PET-MAD, which also gave the vibrations, and relaxed with its cell in r²SCAN (our DFT code). The gap with vibrations is from one snapshot, so its difference from the gap at rest is noisy. A gap is at Γ. It passes over one filled level for every 20 anions, and up to as many empty ones that are spread over fewer than ten atoms. The optical permittivity is from r²SCAN in VASP.", "check_against_measurements": {"summary": "Barriers for holes were compared with 18 photoemission values from three groups, mostly of simple oxides on GaN. A change of insulator within one group's values was 0.63 eV off, against 1.03 eV for predicting no change, but among the metal oxides alone it was hardly better than predicting no change. Barriers for electrons failed the same check (1.6 eV off, no better than no change), and oxynitrides, the interface's own dipole and the other properties are unchecked.", "properties": {"barrier for holes": {"bar": "missed, with an error in a change of 0.63 eV, where 0.5 was allowed and predicting no change gives 1.03", "least_change_taken_as_resolved": "0.65 eV"}}, "failed": {"barrier for electrons": "an error in a change of 1.63 eV, against a bar of 0.50 and 1.60 for predicting no change"}}, "known_limit": "Against 12 measured cases on GaN and SiC, ten of this method's conduction edges were within about 0.8 eV, as often high as low. MgO's was about 3 eV too low, and that of an oxide of Al and Ti 1.5 eV too high. So a change in the barrier for electrons between insulators was no better than predicting none.", "caveats": ["By our own rule, a cell is partly crystallised if its cations' strongest Bragg peak is over half a perfect crystal's. Glassy ones have 0.15 to 0.4 of it, and some lie between.", "The hybrid's gaps of these glasses can miss those of real films by about 2 eV either way. Silica's is 9.9 eV against a measured 8.9 (Afanas'ev and Stesmans, 2000), and MgO's barriers on GaN are 2.3 eV for holes and 0.1 for electrons, against a measured 1.2 and 2.8 (Supardan and colleagues, 2019)."], "quench_ps": 13.8, "partly_crystallised": false, "density_g_cm3": 3.507, "optical_permittivity_zz": 2.911, "gap_ev": {"r2scan": 4.629, "hse06": 5.596, "dielectric_dependent_pbe0": 7.193, "dielectric_dependent_pbe0_with_vibrations": 6.833}, "cations": {"Si": {"anions_around": 4.0, "median_bond_angstrom": 1.637}, "Y": {"anions_around": 6.562, "median_bond_angstrom": 2.326}}, "largest_force_left_ev_angstrom": 0.041, "structure_from_learned_potential": {"lattice_angstrom": [[11.481, 0.0, 0.0], [0.0, 11.481, 0.0], [0.0, 0.0, 11.481]], "sites_fractional": [["Si", 0.063, 0.7491, 0.3297], ["O", 0.5353, 0.85, 0.1555], ["Si", 0.7389, 0.2121, 0.4097], ["O", 0.1168, 0.6642, 0.9665], ["O", 0.3735, 0.2414, 0.0682], ["O", 0.3744, 0.4806, 0.0616], ["O", 0.2607, 0.0049, 0.1815], ["O", 0.1561, 0.3626, 0.7344], ["O", 0.4987, 0.3313, 0.2608], ["Si", 0.1309, 0.5031, 0.3205], ["O", 0.7508, 0.5812, 0.4334], ["O", 0.4965, 0.8267, 0.6131], ["O", 0.9874, 0.5689, 0.7633], ["O", 0.5572, 0.1894, 0.6764], ["Si", 0.9182, 0.8397, 0.6849], ["Si", 0.1355, 0.9078, 0.5605], ["O", 0.0606, 0.8338, 0.6556], ["O", 0.9341, 0.2218, 0.1839], ["Si", 0.7716, 0.4652, 0.0341], ["Si", 0.0495, 0.3136, 0.8158], ["Y", 0.3415, 0.6955, 0.5503], ["O", 0.0009, 0.4453, 0.3409], ["O", 0.0919, 0.849, 0.429], ["O", 0.0469, 0.0879, 0.3313], ["O", 0.8473, 0.7761, 0.0749], ["O", 0.8762, 0.9731, 0.6591], ["O", 0.4596, 0.0553, 0.5228], ["Si", 0.534, 0.9886, 0.129], ["O", 0.0584, 0.0521, 0.0975], ["Y", 0.0096, 0.3857, 0.1076], ["O", 0.8401, 0.0205, 0.9434], ["O", 0.667, 0.0021, 0.073], ["N", 0.045, 0.2709, 0.4976], ["O", 0.5177, 0.6241, 0.4596], ["Si", 0.5646, 0.2101, 0.2205], ["Y", 0.3343, 0.0131, 0.3499], ["Y", 0.3016, 0.3568, 0.2024], ["O", 0.7971, 0.0979, 0.4571], ["O", 0.3642, 0.8289, 0.3859], ["O", 0.8124, 0.3344, 0.0068], ["O", 0.7032, 0.2101, 0.2704], ["Y", 0.1857, 0.56, 0.7769], ["O", 0.0679, 0.3904, 0.9331], ["Si", 0.9509, 0.3717, 0.4562], ["Y", 0.6726, 0.6891, 0.5791], ["O", 0.2378, 0.4302, 0.3745], ["O", 0.1851, 0.8747, 0.0022], ["O", 0.4049, 0.2906, 0.5395], ["N", 0.0702, 0.7858, 0.1829], ["Y", 0.8735, 0.934, 0.4379], ["Si", 0.1648, 0.751, 0.0684], ["O", 0.694, 0.6654, 0.2435], ["Y", 0.5132, 0.361, 0.9903], ["Si", 0.1874, 0.0021, 0.0632], ["Si", 0.9062, 0.4795, 0.6911], ["O", 0.9182, 0.3507, 0.7518], ["O", 0.2397, 0.5416, 0.5989], ["Si", 0.5029, 0.1961, 0.5476], ["Y", 0.6534, 0.7189, 0.0646], ["O", 0.7061, 0.8073, 0.4132], ["Si", 0.098, 0.144, 0.4536], ["N", 0.6598, 0.0751, 0.8383], ["O", 0.9423, 0.4726, 0.5563], ["Y", 0.9326, 0.6662, 0.9317], ["Y", 0.4714, 0.7811, 0.8224], ["N", 0.2775, 0.9063, 0.5837], ["N", 0.9124, 0.7421, 0.3205], ["O", 0.0701, 0.034, 0.5429], ["Y", 0.8587, 0.117, 0.7729], ["Si", 0.3727, 0.1303, 0.9839], ["O", 0.651, 0.8442, 0.9141], ["O", 0.4463, 0.9936, 0.7467], ["Si", 0.3992, 0.6169, 0.0936], ["O", 0.1476, 0.2494, 0.1867], ["O", 0.1517, 0.493, 0.1819], ["O", 0.8493, 0.7702, 0.5822], ["Si", 0.7784, 0.6942, 0.3541], ["Si", 0.5306, 0.1074, 0.7862], ["Y", 0.5965, 0.5017, 0.3164], ["Si", 0.4145, 0.9468, 0.6114], ["Si", 0.7048, 0.974, 0.9327], ["Si", 0.9189, 0.8259, 0.1857], ["O", 0.7666, 0.5203, 0.6957], ["O", 0.2866, 0.6983, 0.1164], ["O", 0.3289, 0.6908, 0.7527], ["O", 0.0246, 0.178, 0.8302], ["Si", 0.0522, 0.1468, 0.2029], ["O", 0.237, 0.156, 0.4381], ["O", 0.2426, 0.0864, 0.9616], ["Y", 0.5232, 0.7739, 0.33], ["O", 0.6476, 0.4781, 0.1002], ["N", 0.5052, 0.0761, 0.2447], ["O", 0.479, 0.6718, 0.9882], ["O", 0.4492, 0.0143, 0.0167], ["Si", 0.6686, 0.5329, 0.801], ["O", 0.5927, 0.4236, 0.8332], ["O", 0.6108, 0.2355, 0.4652], ["O", 0.6052, 0.2253, 0.0841], ["O", 0.8832, 0.532, 0.0869], ["Y", 0.2311, 0.3525, 0.5529], ["O", 0.8905, 0.7967, 0.8128], ["O", 0.7493, 0.5632, 0.9201], ["Y", 0.7913, 0.155, 0.0876], ["O", 0.1365, 0.6361, 0.3697], ["O", 0.8178, 0.3292, 0.4246], ["O", 0.4729, 0.6142, 0.2161], ["O", 0.4435, 0.1861, 0.8713], ["O", 0.8743, 0.9489, 0.2349], ["O", 0.6, 0.6477, 0.7572]]}, "structure_after_r2scan": {"lattice_angstrom": [[11.582, -0.149, 0.149], [-0.149, 11.199, 0.028], [0.149, 0.028, 11.643]], "sites_fractional": [["Si", 0.0614, 0.751, 0.329], ["O", 0.5344, 0.8404, 0.1541], ["Si", 0.7315, 0.2137, 0.4116], ["O", 0.114, 0.6587, 0.9711], ["O", 0.3801, 0.2337, 0.076], ["O", 0.3732, 0.4725, 0.0717], ["O", 0.2569, 0.0019, 0.1841], ["O", 0.1582, 0.3605, 0.7339], ["O", 0.4947, 0.3255, 0.2664], ["Si", 0.1332, 0.5037, 0.3193], ["O", 0.7458, 0.5768, 0.4368], ["O", 0.4971, 0.8292, 0.611], ["O", 0.9885, 0.5758, 0.7599], ["O", 0.5576, 0.1936, 0.6775], ["Si", 0.918, 0.8496, 0.681], ["Si", 0.1392, 0.9089, 0.5551], ["O", 0.0576, 0.8357, 0.6476], ["O", 0.932, 0.2236, 0.1782], ["Si", 0.775, 0.4629, 0.0261], ["Si", 0.0495, 0.3157, 0.8162], ["Y", 0.3448, 0.6958, 0.5515], ["O", 0.0026, 0.4446, 0.3399], ["O", 0.095, 0.8545, 0.4241], ["O", 0.0352, 0.0924, 0.3331], ["O", 0.8499, 0.7749, 0.0776], ["O", 0.8864, 0.988, 0.6549], ["O", 0.4574, 0.0618, 0.5244], ["Si", 0.531, 0.9814, 0.1264], ["O", 0.0566, 0.0439, 0.1018], ["Y", 0.0171, 0.392, 0.1017], ["O", 0.8343, 0.0258, 0.9411], ["O", 0.6619, 0.0005, 0.0681], ["N", 0.0492, 0.2742, 0.4982], ["O", 0.5153, 0.622, 0.4604], ["Si", 0.5638, 0.2069, 0.2225], ["Y", 0.3341, 0.0088, 0.3473], ["Y", 0.3011, 0.3444, 0.2116], ["O", 0.7719, 0.0896, 0.4566], ["O", 0.3678, 0.8237, 0.3851], ["O", 0.8105, 0.3296, 0.9953], ["O", 0.6986, 0.2139, 0.2746], ["Y", 0.1838, 0.5604, 0.7821], ["O", 0.0691, 0.403, 0.9254], ["Si", 0.9538, 0.3722, 0.4571], ["Y", 0.6702, 0.6906, 0.5782], ["O", 0.2386, 0.435, 0.375], ["O", 0.1873, 0.8717, 0.0037], ["O", 0.4022, 0.2971, 0.5504], ["N", 0.0693, 0.7832, 0.1832], ["Y", 0.8717, 0.9388, 0.4346], ["Si", 0.165, 0.7453, 0.0709], ["O", 0.6936, 0.6613, 0.2479], ["Y", 0.5155, 0.3622, 0.9958], ["Si", 0.1865, 0.9998, 0.0675], ["Si", 0.9094, 0.483, 0.6888], ["O", 0.9227, 0.3507, 0.749], ["O", 0.2327, 0.5475, 0.6011], ["Si", 0.5014, 0.2045, 0.5532], ["Y", 0.6541, 0.7069, 0.0677], ["O", 0.7073, 0.8068, 0.4129], ["Si", 0.1035, 0.1506, 0.4441], ["N", 0.6559, 0.0656, 0.8321], ["O", 0.9441, 0.4764, 0.5547], ["Y", 0.9337, 0.6758, 0.9278], ["Y", 0.4761, 0.7762, 0.8261], ["N", 0.2792, 0.9036, 0.5809], ["N", 0.9117, 0.7423, 0.3227], ["O", 0.0884, 0.042, 0.5387], ["Y", 0.856, 0.1264, 0.7746], ["Si", 0.3753, 0.1254, 0.9875], ["O", 0.6543, 0.8341, 0.9176], ["O", 0.4407, 0.9944, 0.746], ["Si", 0.3985, 0.6131, 0.0992], ["O", 0.1435, 0.2471, 0.1807], ["O", 0.1566, 0.492, 0.1832], ["O", 0.8434, 0.7802, 0.5833], ["Si", 0.7772, 0.6909, 0.3551], ["Si", 0.5306, 0.1068, 0.7857], ["Y", 0.5878, 0.498, 0.3277], ["Si", 0.4138, 0.9484, 0.6123], ["Si", 0.7021, 0.9706, 0.9304], ["Si", 0.92, 0.8251, 0.1863], ["O", 0.7706, 0.5182, 0.6946], ["O", 0.2864, 0.6957, 0.1164], ["O", 0.334, 0.6861, 0.7575], ["O", 0.0205, 0.1787, 0.8402], ["Si", 0.0443, 0.1447, 0.2014], ["O", 0.2394, 0.1685, 0.4095], ["O", 0.2436, 0.0876, 0.9666], ["Y", 0.5283, 0.7766, 0.3302], ["O", 0.6516, 0.481, 0.0925], ["N", 0.505, 0.0671, 0.2438], ["O", 0.4797, 0.6647, 0.9911], ["O", 0.4458, 0.0045, 0.0181], ["Si", 0.6741, 0.5315, 0.8003], ["O", 0.5973, 0.419, 0.8365], ["O", 0.6075, 0.2531, 0.4685], ["O", 0.6073, 0.2264, 0.0891], ["O", 0.8855, 0.5303, 0.0796], ["Y", 0.2301, 0.3594, 0.5541], ["O", 0.8914, 0.8069, 0.809], ["O", 0.7558, 0.5646, 0.9144], ["Y", 0.7889, 0.1542, 0.0874], ["O", 0.1347, 0.6389, 0.3683], ["O", 0.8236, 0.323, 0.4285], ["O", 0.4731, 0.6118, 0.2178], ["O", 0.4482, 0.1843, 0.8762], ["O", 0.873, 0.9502, 0.2339], ["O", 0.6039, 0.6457, 0.7563]]}, "run_times": ["r²SCAN and HSE06 on the channel's crystal in our DFT code (8 atoms): 8 s on 16 vCPUs (Intel Xeon).", "melt, quench and vibrations of the glass with PET-MAD, 6 runs (109 atoms): 1,923 to 4,652 s each on 4 vCPUs (AMD EPYC).", "r²SCAN relaxation of the glass in our DFT code, 6 runs (109 atoms): 134 to 422 s each on 16 vCPUs (AMD EPYC, Intel Xeon).", "levels of the glass in our DFT code, once with HSE06 and twice with dielectric-dependent PBE0, 6 runs (109 atoms): 212 to 875 s each on 16 vCPUs (AMD EPYC, Intel Xeon).", "melt and quench of the insulator on the channel with PET-MAD, 10 runs (288 atoms): 916 to 1,949 s each on 16 vCPUs (AMD EPYC, Intel Xeon).", "r²SCAN relaxation of the stack in our DFT code, 10 runs (384 atoms): 210 to 417 s each on 16 vCPUs (AMD EPYC, Intel Xeon)."]}